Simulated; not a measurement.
{"formula": "Ca3Al2Ge3", "space_group": "Pnma", "property": "electric field gradients and quadrupole couplings", "method": {"name": "r²SCAN", "program": "dft", "known_error": "In our tests on 74 crystals, 83 quadrupole couplings of various elements lay typically 10% from the measured ones, and within 25% four times in five, though small ones can be far off."}, "notes": ["The gradients are for atoms at rest. Vzz is the tensor's principal value of largest size. A coupling is the size of eQVzz/h, for the isotope's tabulated quadrupole moment Q (Stone, IAEA, INDC(NDS)-0833, 2021). A site's number counts its element's sites in the structure's order."], "caution": "Some of these results are doubtful; see the notes after them.", "structure": {"cell": {"a": 11.393, "b": 4.331, "c": 14.775}, "sites": [["Ca", "4c", 0.1055, 0.25, 0.0618], ["Ca", "4c", 0.1231, 0.25, 0.7967], ["Ca", "4c", 0.3947, 0.25, 0.9336], ["Al", "4c", 0.1381, 0.25, 0.2902], ["Al", "4c", 0.1846, 0.25, 0.589], ["Ge", "4c", 0.2988, 0.25, 0.4337], ["Ge", "4c", 0.3602, 0.25, 0.7003], ["Ge", "4c", 0.4287, 0.25, 0.1366]], "relaxed_in": "r²SCAN", "starting_structure": "a calculated one from the Materials Project"}, "values": {"sites": {"Ca1": {"Vzz_1e21_V_per_m2": 2.94, "asymmetry": 0.09, "isotope": "43Ca", "quadrupole_coupling_size_MHz": 2.9, "highest_NQR_line_MHz": 0.621}, "Ca2": {"Vzz_1e21_V_per_m2": -1.14, "asymmetry": 0.94, "isotope": "43Ca", "quadrupole_coupling_size_MHz": 1.13, "highest_NQR_line_MHz": 0.219}, "Ca3": {"Vzz_1e21_V_per_m2": 0.85, "asymmetry": 0.11, "isotope": "43Ca", "quadrupole_coupling_size_MHz": 0.839, "highest_NQR_line_MHz": 0.18}, "Al1": {"Vzz_1e21_V_per_m2": 1.62, "asymmetry": 0.98, "isotope": "27Al", "quadrupole_coupling_size_MHz": 5.76, "highest_NQR_line_MHz": 1.53}, "Al2": {"Vzz_1e21_V_per_m2": 0.38, "asymmetry": 0.86, "Vzz_axis": "along b", "isotope": "27Al", "quadrupole_coupling_size_MHz": 1.35, "highest_NQR_line_MHz": 0.365}, "Ge1": {"Vzz_1e21_V_per_m2": -11.5, "asymmetry": 0.48, "isotope": "73Ge", "quadrupole_coupling_size_MHz": 54.5, "highest_NQR_line_MHz": 8.91}, "Ge2": {"Vzz_1e21_V_per_m2": -6.22, "asymmetry": 0.33, "isotope": "73Ge", "quadrupole_coupling_size_MHz": 29.5, "highest_NQR_line_MHz": 4.87}, "Ge3": {"Vzz_1e21_V_per_m2": -8.35, "asymmetry": 0.05, "isotope": "73Ge", "quadrupole_coupling_size_MHz": 39.6, "highest_NQR_line_MHz": 6.59}}}, "ground_state": {"method": "r²SCAN", "program": "dft", "energy_above_hull_meV_per_atom": 0, "magnetic_order": "none"}, "notes_on_the_results": {"notes": ["By Löwdin's projections, Al1's p orbital along the axis of Vzz holds 0.63 electrons, and the two across it 0.69 each on average; Al2's p orbital along the axis of Vzz holds 0.69 electrons, and the two across it 0.70 each on average. These counts move charge from anions to cations, so they compare only between sites with like neighbours, and to about 0.03 electron. In our tests an imbalance of under 0.2 electron followed the gradient poorly.", "At Ca1, Ca2, Ca3, Ge1, Ge2 and Ge3, a coarser mesh of k-points may change the gradient by up to a quarter, or by 0.04 × 10²¹ V/m² where it is small.", "Where the asymmetry is near 1, Vzz's sign and axis say little.", "The remaining notes are on the crystal's structure and ground state.", "The ground state's bands, in r²SCAN, touch or overlap only slightly, and that functional can close a real gap."]}, "run_times": {"this_property": ["r²SCAN single point with electric field gradients, 2 runs (32 atoms): 21 s (84 k-points) and 29 s (144 k-points) on 16 vCPUs (AMD EPYC).", "r²SCAN single point (32 atoms, 144 k-points): 49 s on 16 vCPUs (AMD EPYC).", "Together these used 26 vCPU-minutes."]}}